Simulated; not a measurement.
{"formula": "Zn4V2O9", "space_group": "P2_1", "property": "vacancy", "of": {"defect": "Zn vacancy", "site": ["Zn", "2a", 0.285, 0.7031, 0.3885], "charge": 0}, "method": {"name": "r²SCAN supercell, relaxed in a fixed cell", "program": "dft", "known_error": "In 25 pure metals the vacancy's energy was 0.3 eV from the measured one on average and up to 1.1 eV off, and five vacancies other than O's in compounds with a gap were 0.2 to 1.1 eV too low; no alloy or metallic compound was checked, and of magnetic compounds only two oxides, whose O vacancies were 0.3 and 0.9 eV too high."}, "notes": ["It is in a supercell of 120 atoms that repeats every 10.4 Å.", "In the compound the chemical potential of Zn is at most its element's, and wherever it is lower, the vacancy costs less by as much.", "Only the neutral defect was calculated, though in a crystal with a gap a charged one may cost less.", "An element's sites are numbered in the order in which the structure lists them.", "The remaining notes are on the crystal's structure and ground state.", "In our tests on thirteen oxides of pentavalent V, the gap in r²SCAN was from 13% narrower than the measured one to 30% wider, and more often wider."], "values": {"formation_energy_with_its_atom_put_in_its_element_eV": 5.62, "element_as": "hcp Zn (space group P6_3/mmc)", "change_of_net_moment_muB": 0.0}, "structure": {"cell": {"a": 9.668, "b": 8.135, "c": 10.326, "beta": 117.27}, "sites": [["Zn", "2a", 0.0635, 0, 0.2366], ["Zn", "2a", 0.0664, 0.3882, 0.2273], ["Zn", "2a", 0.1936, 0.7517, 0.0823], ["Zn", "2a", 0.2518, 0.0068, 0.7402], ["Zn", "2a", 0.2607, 0.3816, 0.7376], ["Zn", "2a", 0.285, 0.7031, 0.3885], ["Zn", "2a", 0.3976, 0.4536, 0.2069], ["Zn", "2a", 0.4403, 0.0301, 0.2824], ["V", "2a", 0.0425, 0.7037, 0.5565], ["V", "2a", 0.144, 0.1748, 0.0035], ["V", "2a", 0.3598, 0.1894, 0.5202], ["V", "2a", 0.4678, 0.6776, 0.9696], ["O", "2a", 0.0115, 0.1824, 0.0794], ["O", "2a", 0.0581, 0.878, 0.6616], ["O", "2a", 0.0796, 0.5307, 0.6683], ["O", "2a", 0.0716, 0.3144, 0.8707], ["O", "2a", 0.131, 0.1964, 0.6013], ["O", "2a", 0.1377, 0.9768, 0.9455], ["O", "2a", 0.1848, 0.718, 0.5096], ["O", "2a", 0.1863, 0.1892, 0.3658], ["O", "2a", 0.2214, 0.5411, 0.2342], ["O", "2a", 0.2591, 0.8911, 0.2555], ["O", "2a", 0.3205, 0.2277, 0.1486], ["O", "2a", 0.3456, 0.195, 0.8852], ["O", "2a", 0.3461, 0.6294, 0.0454], ["O", "2a", 0.3825, 0.3713, 0.6076], ["O", "2a", 0.3972, 0.0253, 0.6404], ["O", "2a", 0.4154, 0.8555, 0.878], ["O", "2a", 0.4482, 0.5263, 0.8454], ["O", "2a", 0.4987, 0.1765, 0.4597]], "relaxed_in": "r²SCAN", "starting_structure": "a measured one from the Crystallography Open Database"}, "ground_state": {"method": "r²SCAN", "program": "dft", "energy_above_hull_meV_per_atom": 8, "magnetic_order": "none"}, "notes_on_the_results": {"notes": ["Of the sites that DFT relaxed, the cheapest is Zn6. With no atom moved, it would take 7.35 eV in a run without spin, and perhaps far less with spin.", "Relaxing moves the nearest atoms: 4 O by between 0.68 Å inwards and 0.08 Å outwards. That counts only the distance from the site, and the whole move is up to 1.37 Å. The distances that shorten by 0.4 Å or more, to under 3.6 Å, are 1 O–Zn from 3.40 to 1.98 Å, 1 O–O from 2.87 to 1.49 Å, 1 V–Zn from 4.17 to 3.15 Å, 1 O–Zn from 3.60 to 2.68 Å, 1 O–Zn from 3.92 to 2.85 Å, 1 O–V from 3.99 to 3.39 Å and 9 more, which may include new bonds. Further out, 2 Zn and 1 O move by 0.8 to 1.3 Å.", "The crystal's gap in r²SCAN is 2.72 eV, and the vacancy leaves 2.0 electrons in it, about 0.6 eV above the valence band. Further filled levels lie up to about 0.2 eV above the valence band.", "A learned potential (PET-OMat) gave DFT its first guesses. It also pushed the atoms around this vacancy to look for other minima, and the lowest that it reached in that way led DFT to the form that counts. Such a search can miss a still lower one. 12 further starting structures for DFT, on three of the sites, had a new bond between two of the vacancy's anions. Those gave no clearly lower form. Also relaxed: Zn3 from a starting structure with bonded anions, 0.11 eV higher (its largest move is O's 1.11 Å and its shortest new contact is O–O at 1.45 Å); Zn3 from its first guess, 0.13 eV higher (its largest move is O's 0.34 Å and its shortest new contact is O–Zn at 2.38 Å); Zn7 from its first guess, 0.16 eV higher (its largest move is O's 0.36 Å); Zn2, 0.22 eV higher; Zn1 from its first guess, 0.37 eV higher; Zn1 from the undistorted crystal, 0.38 eV higher; Zn8 from its first guess, 0.41 eV higher; Zn3 from a starting structure with bonded anions, 0.48 eV higher; Zn8 from the undistorted crystal, 0.48 eV higher; Zn6 from its first guess, 0.55 eV higher; Zn6 from a starting structure with bonded anions, 0.64 eV higher; Zn5, 0.70 eV higher; and 9 more."]}, "run_times": {"this_property": ["The learned potential PET-OMat, relaxations of a supercell with a vacancy (119 atoms, 8 defect positions): 14 min on 16 vCPUs (Intel Xeon).", "r²SCAN relaxation in a fixed cell, 49 runs (4 k-points): from 53 s (119 atoms, 7 steps) to 4.2 min (119 atoms, spin-polarised, 12 steps) on 16 vCPUs (AMD EPYC), summing to 84 min.", "r²SCAN single point, 90 runs: from 33 s (119 atoms, 4 k-points) to 3.6 min (119 atoms, 12 k-points, spin-polarised) on 16 vCPUs (AMD EPYC), summing to 1.7 h.", "r²SCAN single point (60 atoms, 8 k-points): 36 s on 4 vCPUs (AMD EPYC).", "Together these used 54 vCPU-hours.", "Its runs, timed or not, include those on the perfect crystal, but not any shared ones behind its element's energy."]}}